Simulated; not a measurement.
{"conductor": "Ru (hcp)", "grain_boundary": "asymmetric 70° boundary (10 -6 -4 1)/(8 -6 -2 -9)", "guest": "O", "series": ["One O atom in each repeat of the asymmetric 70° boundary (10 -6 -4 1)/(8 -6 -2 -9) of Ru (hcp)"], "method_of_the_energies": "Plane-wave PAW DFT in our DFT code, at 0 K, without vibrations or spin–orbit coupling. The periodic cell has 238 atoms, and two boundaries about 16 Å apart, which an inversion makes alike. r²SCAN relaxed its atoms (to 0.015 eV/Å, on a coarser mesh, and without the program's test for saddles) and its third vector. The energies are single points on a mesh of 20 k-points in the whole zone, in a single layer along the normal, with a Gaussian smearing of 0.15 eV extrapolated to none, and with the search for lower electronic states on. Those in PBEsol and RPBE are on r²SCAN's structures, scaled evenly to each method's own bulk volume. The plane waves fade out smoothly around 540 eV in r²SCAN, 510 eV in PBEsol and 510 eV in RPBE. The segregation energy is the cost of moving the guest to the boundary from the perfect crystal, so a negative one favours the boundary. In the perfect crystal the guest has the lowest of 3 forms that r²SCAN relaxed, in holes that a learned potential proposed or in an atom's place. That cell is fixed, and has 144 sites and 66 k-points. Any of the host's atoms that are gained or lost count at the bulk's energy. The clean boundary has the same cutoffs and k-points.", "method_of_the_resistance": "Landauer transmission at zero bias between two semi-infinite perfect crystals, from plane-wave PAW DFT in our DFT code, in r²SCAN, PBEsol and LAK (the meta-GGA of Lebeda, Aschebrock and Kümmel), all on one structure. The junction's potential comes from a slab of 344 atoms, with about 15 Å or more of each crystal, k-points that span 38 Å or more, a Gaussian smearing of 0.1 eV and no search for lower electronic states. Each crystal's potential comes from a bulk run of its own. The plane waves fade out smoothly around 540 eV in r²SCAN, 510 eV in PBEsol and 570 eV in LAK. The conductance per area, G, is averaged over the electrons' energies at 300 K, with the atoms at rest, and is summed over 52 inequivalent k-points in r²SCAN, on a fixed mesh of 10×10. With G₁ and G₂ the perfect crystals' ballistic conductances, the specific resistance is 1/G − (1/G₁ + 1/G₂)/2, a formula that takes the arriving electrons' directions to be randomised. 1 fΩ m² is 10⁻¹⁵ Ω m². The junction is one boundary of the periodic cell, cut midway to the next on each side, and not relaxed again. The program's second, refined self-consistent run was left out.", "structure_found_by": "The clean boundary is the lowest that r²SCAN relaxed after a search on learned potentials. The learned potential PET-MAD relaxed one O atom in each of 152 of the boundary's holes, which gave 137 unlike sites that lie within 4 Å of its plane and beside a disturbed atom. This series takes that potential's three lowest, and others spread evenly over its ranks. This one was number 115 from the lowest, and r²SCAN relaxed it, with no annealing. The guests repeat with the cell.", "tests": "For three lone O and C atoms at such boundaries in Ru and Cu, finer meshes at the boundary changed the segregation energy by at most 0.025 eV (2.5%). A finer sum over k-points, with 15 Å of each crystal in place of 11, changed the added resistance by at most 3% of itself. Thicker grains weren't tested with a guest. Without one, grains about 1.7 times as thick changed the resistance by 7% in MoSi2, by 4% in Cu and by under 2% in seven other conductors. On 15 ordered grain boundaries in 11 conductors, 25 Å of each crystal in the slab changed the resistance by at most 0.5%. As a second code, SIESTA with TBtrans repeated 21 of our smaller general boundaries and faults in PBEsol, on the same structures and by the same formula. Of those, 9 had guests, and all were drawn at random. Our DFT code's whole resistance differed from SIESTA's by a median 0.9%, and by at most 19%.", "lab_check": "We found no usable measurement of what a known amount of an impurity adds to a boundary's resistance. On elemental metals' clean boundaries this method missed its lab check, as in earlier studies, since real polycrystals resisted up to several times as much. These energies haven't been compared with measurements.", "geometry": {"chosen": "At random, from the boundaries with unlike planes on the two sides that fit a small periodic cell, are turned by over 15° and lie over 10° from a symmetric one. It stands for a general boundary, but isn't a draw from a real film's.", "lower grain": {"plane": "(10 -6 -4 1)", "along_x": "[0 -1 1 -2]"}, "upper grain": {"plane": "(8 -6 -2 -9)", "along_x": "[-2 -5 7 0]"}, "disorientation_deg": 70, "that_smallest_equivalent_rotation's_axis_from_the_boundary's_normal_deg": 36, "largest_strain_of_either_grain_in_the_plane_percent": 0.14, "r²SCAN_lattice_constants_A": [2.704, 2.704, 4.262]}, "guests_per_nm2": 0.99, "segregation_energy_eV": {"r²SCAN": -0.2, "PBEsol": -0.29, "RPBE": -0.23}, "resistance": {"r²SCAN": {"specific_resistance_fOhm_m2": 0.828, "conductance_per_fOhm_m2": 0.6842, "perfect_crystal's_ballistic_conductance_per_fOhm_m2": {"lower grain": 1.48, "upper grain": 1.69}, "percent_of_channels_reflected": {"lower grain": 53.9, "upper grain": 59.4}, "percent_that_must_reflect_for_want_of_a_channel_at_the_same_wavevector_of_this_cell": {"lower grain": 0.0, "upper grain": 12.0}, "change_in_the_resistance_on_every_other_k_point_percent": 0.2}, "PBEsol": {"specific_resistance_fOhm_m2": 0.829, "conductance_per_fOhm_m2": 0.6823, "perfect_crystal's_ballistic_conductance_per_fOhm_m2": {"lower grain": 1.48, "upper grain": 1.68}, "percent_of_channels_reflected": {"lower grain": 53.8, "upper grain": 59.4}, "percent_that_must_reflect_for_want_of_a_channel_at_the_same_wavevector_of_this_cell": {"lower grain": 0.0, "upper grain": 13.0}, "change_in_the_resistance_on_every_other_k_point_percent": -0.1}, "LAK": {"specific_resistance_fOhm_m2": 0.836, "conductance_per_fOhm_m2": 0.6809, "perfect_crystal's_ballistic_conductance_per_fOhm_m2": {"lower grain": 1.48, "upper grain": 1.69}, "percent_of_channels_reflected": {"lower grain": 54.1, "upper grain": 59.6}, "percent_that_must_reflect_for_want_of_a_channel_at_the_same_wavevector_of_this_cell": {"lower grain": 0.0, "upper grain": 12.0}, "change_in_the_resistance_on_every_other_k_point_percent": 0.1}}, "its_range_across_methods_as_percent_of_their_mean": 0.9, "resistivity_that_one_such_boundary_across_a_line_every_10_nm_would_add_uOhm_cm": {"r²SCAN": 8.28, "PBEsol": 8.29, "LAK": 8.36}, "the_clean_boundary": {"r²SCAN_energy_J_m2": 2.21, "specific_resistance_fOhm_m2": {"r²SCAN": 0.76, "PBEsol": 0.763, "LAK": 0.765}}, "added_resistance": {"fOhm_m2": {"r²SCAN": 0.068, "PBEsol": 0.066, "LAK": 0.071}, "as_percent_of_the_clean": {"r²SCAN": 9.0, "PBEsol": 8.7, "LAK": 9.2}, "agreement": "Every method has the resistance rise.", "fOhm_m2_on_every_other_k_point": {"r²SCAN": 0.067, "PBEsol": 0.065, "LAK": 0.069}}, "the_boundary": {"about": "In r²SCAN, against the perfect crystal with as many atoms. An atom is disturbed if its dozen or so nearest neighbours lie, as a root mean square, over 0.26 Å from their places on either side. Those counts, the distances and the holes are of the host's atoms alone. A guest's neighbours reach to 1.25 times its shortest bond to another element, allowing for the atoms' sizes.", "guests": [{"height_over_the_boundary's_plane_A": 2.1, "neighbours_A": [["Ru", 2.03], ["Ru", 2.07], ["Ru", 2.13], ["Ru", 2.18], ["Ru", 2.28]], "Voronoi_volume_A3": 11.2, "Bader_charge_e": -0.98}], "the_guest_in_the_bulk": {"sort": "an added atom", "neighbours_A": [["Ru", 1.88], ["Ru", 1.91], ["Ru", 1.91], ["Ru", 1.91]], "Voronoi_volume_A3": 9.9, "Bader_charge_e": -0.98}, "farthest_that_a_host_atom_moved_A": 1.46, "with_the_guests": {"repeat's_area_A2": 100.7, "excess_volume_A3_per_A2": 0.35, "disturbed_atoms_per_nm2": 43.7, "thickness_of_their_layer_A": 9.1, "change_in_pairs_within_3.24_A_per_nm2": {"Ru–Ru": -19.9}, "shortest_distances_A": {"Ru–Ru": {"here": 2.39, "in_the_bulk": 2.64}}, "roomiest_hole's_distance_to_its_atoms_A": {"here": 2.15, "in_the_bulk": 1.89}}, "clean": {"repeat's_area_A2": 100.7, "excess_volume_A3_per_A2": 0.29, "disturbed_atoms_per_nm2": 38.7, "thickness_of_their_layer_A": 6.9, "change_in_pairs_within_3.24_A_per_nm2": {"Ru–Ru": -16.9}, "shortest_distances_A": {"Ru–Ru": {"here": 2.39, "in_the_bulk": 2.64}}, "roomiest_hole's_distance_to_its_atoms_A": {"here": 2.11, "in_the_bulk": 1.89}}}, "structure": {"repeat_in_the_plane_A": [[9.7382, 0.0, 0.0], [4.1066, 10.3436, 0.0]], "lower_crystal": {"fills_the_heights_below_A": -0.134, "vectors_A": [[-9.7382, 0.0, 0.0], [-4.1066, -10.3436, 0.0], [-3.7427, -2.0334, 0.2681]], "atoms_A": [["Ru", 5.054, 1.687, -1.586], ["Ru", 3.558, 0.169, -0.022]]}, "atoms_between_A": [["Ru", 3.565, 0.167, -0.026], ["Ru", 10.28, 10.177, 0.026], ["Ru", 3.916, 8.489, 0.295], ["Ru", 6.549, 8.139, 0.316], ["Ru", 9.914, 6.448, 0.527], ["Ru", 2.802, 6.114, 0.57], ["Ru", 6.176, 4.413, 0.776], ["Ru", 8.793, 4.065, 0.798], ["Ru", 2.443, 2.371, 1.019], ["Ru", 5.06, 2.039, 1.081], ["Ru", 8.417, 0.351, 1.311], ["Ru", 1.32, 0.007, 1.355], ["Ru", 8.788, 8.665, 1.615], ["Ru", 11.405, 8.327, 1.665], ["Ru", 5.038, 6.63, 1.895], ["Ru", 7.66, 6.287, 1.911], ["Ru", 11.051, 4.589, 2.087], ["Ru", 3.928, 4.248, 2.135], ["Ru", 9.931, 2.207, 2.38], ["Ru", 7.303, 2.539, 2.401], ["Ru", 3.557, 0.509, 2.673], ["Ru", 6.168, 0.18, 2.732], ["Ru", 3.915, 8.854, 2.932], ["Ru", 6.526, 8.492, 3.001], ["Ru", 9.924, 6.814, 3.207], ["Ru", 2.786, 6.495, 3.26], ["Ru", 8.813, 4.419, 3.419], ["Ru", 6.174, 4.772, 3.486], ["Ru", 2.438, 2.701, 3.702], ["Ru", 5.053, 2.379, 3.755], ["Ru", 8.417, 0.698, 3.953], ["Ru", 1.341, 0.339, 4.028], ["Ru", 8.834, 9.005, 4.308], ["Ru", 11.41, 8.701, 4.408], ["Ru", 7.641, 6.656, 4.579], ["Ru", 5.022, 7.013, 4.606], ["Ru", 11.026, 4.889, 4.743], ["Ru", 3.916, 4.596, 4.751], ["Ru", 9.955, 2.538, 4.978], ["Ru", 7.287, 2.899, 5.061], ["Ru", 3.568, 0.855, 5.377], ["Ru", 6.16, 0.527, 5.477], ["Ru", 6.687, 8.858, 5.76], ["Ru", 9.858, 7.162, 5.923], ["Ru", 12.391, 6.81, 5.93], ["Ru", 8.797, 4.778, 5.953], ["Ru", 6.165, 5.178, 6.147], ["Ru", 5.02, 2.851, 6.286], ["Ru", 2.386, 2.972, 6.438], ["Ru", 8.573, 0.379, 6.513], ["Ru", 1.297, 0.533, 6.632], ["Ru", 4.292, 8.573, 6.712], ["Ru", 3.733, 5.052, 7.184], ["Ru", 11.373, 8.717, 7.314], ["Ru", 8.776, 9.385, 7.327], ["Ru", 10.875, 5.028, 7.398], ["Ru", 9.576, 2.637, 7.403], ["Ru", 7.418, 7.089, 7.445], ["Ru", 7.013, 2.113, 7.73], ["Ru", 7.954, 4.521, 8.172], ["Ru", 4.279, 1.682, 8.292], ["Ru", 6.257, 9.174, 8.49], ["Ru", 9.639, 7.001, 8.491], ["Ru", 5.117, 6.802, 8.513], ["Ru", 5.505, 4.109, 8.618], ["Ru", 1.709, 1.536, 8.848], ["Ru", 12.217, 6.49, 9.01], ["Ru", 2.815, 3.819, 9.125], ["Ru", 3.61, 8.852, 9.271], ["Ru", 8.854, 1.118, 9.314], ["O", 9.023, 5.401, 9.649], ["Ru", 10.0, 3.515, 9.737], ["Ru", 6.196, 0.701, 9.772], ["Ru", 10.749, 8.56, 9.955], ["Ru", 6.921, 5.748, 10.124], ["Ru", 7.341, 3.023, 10.214], ["Ru", 8.105, 8.156, 10.319], ["Ru", 3.588, 0.322, 10.371], ["Ru", 4.367, 5.367, 10.627], ["Ru", 4.721, 2.667, 10.69], ["Ru", 1.006, -0.001, 10.861], ["Ru", 5.477, 7.761, 10.912], ["Ru", 11.533, 4.998, 11.217], ["Ru", 2.113, 2.371, 11.298], ["Ru", 12.586, 7.398, 11.452], ["Ru", 12.256, 10.003, 11.485], ["Ru", 8.861, 4.615, 11.783], ["Ru", 9.251, 1.978, 11.786], ["Ru", 9.568, 9.6, 11.984], ["Ru", 9.989, 7.031, 12.016], ["Ru", 6.225, 4.258, 12.261], ["Ru", 6.594, 1.607, 12.294], ["Ru", 7.372, 6.667, 12.521], ["Ru", 6.955, 9.25, 12.522], ["Ru", 3.611, 3.899, 12.788], ["Ru", 3.988, 1.265, 12.848], ["Ru", 4.345, 8.879, 13.056], ["Ru", 4.739, 6.278, 13.078], ["Ru", 10.719, 3.533, 13.343], ["Ru", 1.364, 0.896, 13.377], ["Ru", 11.47, 8.513, 13.585], ["Ru", 11.855, 5.911, 13.642], ["Ru", 8.104, 3.169, 13.844], ["Ru", 8.48, 0.533, 13.92], ["Ru", 8.852, 8.146, 14.119], ["Ru", 9.231, 5.537, 14.179], ["Ru", 5.49, 2.776, 14.394], ["Ru", 5.864, 0.166, 14.451], ["Ru", 6.237, 7.779, 14.653], ["Ru", 6.604, 5.174, 14.701], ["Ru", 2.867, 2.421, 14.941], ["Ru", 7.348, 10.132, 14.975], ["Ru", 3.616, 7.409, 15.193], ["Ru", 3.989, 4.798, 15.238], ["Ru", 9.982, 2.047, 15.477], ["Ru", 4.728, 9.778, 15.518], ["Ru", 10.725, 7.043, 15.735], ["Ru", 11.105, 4.427, 15.779], ["Ru", 7.36, 1.68, 16.019], ["Ru", 11.848, 9.408, 16.056]], "upper_crystal": {"fills_the_heights_above_A": 16.159, "vectors_A": [[-9.7382, 0.0, 0.0], [-4.1066, -10.3436, 0.0], [0.7426, 4.988, 0.2679]], "atoms_A": [["Ru", 8.102, 6.671, 16.271], ["Ru", 8.48, 4.055, 16.315]]}}, "run_times": ["relaxations of the guest in the boundary's holes, on the learned potential PET-MAD (238 atoms): 637 s on 32 vCPUs (AMD EPYC).", "r²SCAN relaxation of the boundary with its guest, in our DFT code (238 atoms): 21 s on one H200.", "r²SCAN single points of the grains' perfect crystals, in our DFT code, 2 runs (2 atoms): 10 to 12 s each on one H200.", "r²SCAN relaxation of the clean boundary, in our DFT code (236 atoms): 16 s on one H200.", "relaxations of the guest in the perfect crystal's holes, on the learned potential PET-MAD (145 atoms): 95 s on 16 vCPUs (Intel Xeon).", "r²SCAN relaxation of the guest in the perfect crystal, in our DFT code, 3 runs (144 to 145 atoms): 184 to 344 s each on 16 vCPUs (AMD EPYC).", "r²SCAN single point of the perfect supercell, in our DFT code (144 atoms): 56 s on 16 vCPUs (AMD EPYC).", "r²SCAN single point of the guest in the perfect crystal, in our DFT code (145 atoms): 90 s on one H200.", "r²SCAN single point of the perfect supercell, in our DFT code (144 atoms): 72 s on one H200.", "PBEsol relaxation of the bulk, in our DFT code (2 atoms): 8 s on 16 vCPUs (AMD EPYC).", "PBEsol single point of the guest in the perfect crystal, in our DFT code (145 atoms): 56 s on one H200.", "PBEsol single point of the perfect supercell, in our DFT code (144 atoms): 40 s on one H200.", "RPBE relaxation of the bulk, in our DFT code (2 atoms): 9 s on 16 vCPUs (AMD EPYC).", "RPBE single point of the guest in the perfect crystal, in our DFT code (145 atoms): 57 s on one H200.", "RPBE single point of the perfect supercell, in our DFT code (144 atoms): 44 s on one H200.", "r²SCAN single point of the bicrystal with its guests, in our DFT code (238 atoms): 111 s on one H200.", "PBEsol single point of the bicrystal with its guests, in our DFT code (238 atoms): 49 s on one H200.", "PBEsol single points of the grains' perfect crystals, in our DFT code (2 atoms): 13 s on one H200.", "RPBE single point of the bicrystal with its guests, in our DFT code (238 atoms): 58 s on one H200.", "RPBE single points of the grains' perfect crystals, in our DFT code (2 atoms): 9 s on one H200.", "r²SCAN single point of the bicrystal, in our DFT code (236 atoms): 90 s on one H200.", "PBEsol single point of the bicrystal, in our DFT code (236 atoms): 50 s on one H200.", "RPBE single point of the bicrystal, in our DFT code (236 atoms): 46 s on one H200.", "r²SCAN transmission in our DFT code, 2 runs (343 to 344 atoms): 297 to 310 s each on one H200.", "PBEsol transmission in our DFT code, 2 runs (343 to 344 atoms): 279 to 296 s each on one H200.", "LAK transmission in our DFT code, 2 runs (343 to 344 atoms): 324 to 332 s each on one H200.", "r²SCAN relaxation of the boundary with its guests taken out again, in our DFT code (236 atoms): 100 s on one H200."]}